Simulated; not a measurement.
{"material": "amorphous Hf₅₄Si₂₇Zr₁₉ oxide", "nominal_atomic_percent": {"Hf": 18.0, "O": 66.67, "Si": 9.0, "Zr": 6.33}, "how_its_cells_were_made": "The learned potential PET-MAD-S 1.6 cooled 6 melts of about 100 atoms (starting temperature 4300 to 4400 K) at 94 to 290 K/ps, with its pressure corrected to DFT's, to 45% of their starting temperature, and then to 300 K in a few ps. VASP, in r²SCAN+rVV10 without spin, then relaxed each glass's atoms and volume at 0 K. Springs kept the hot anions from pairing. So fast a quench leaves more disorder than a real glass has, and the composition may really crystallise or unmix.", "cell": "Number 6 of 6. One cell's values scatter about the glass's.", "atoms_in_the_cell": {"Hf": 18, "O": 66, "Si": 9, "Zr": 6}, "structure": {"method": "A learned potential's quench, last relaxed in r²SCAN+rVV10 by our DFT code.", "cubic_cell_side_angstrom": 10.795, "positions_angstrom": {"Hf": [[2.71, 3.92, 5.96], [7.56, 0.91, 4.57], [3.22, 4.52, 2.75], [0.45, 0.76, 0.52], [4.09, 1.25, 0.62], [1.49, 6.89, 4.86], [10.3, 2.31, 6.41], [9.36, 2.66, 2.54], [10.68, 5.86, 2.07], [2.1, 8.96, 2.25], [0.25, 10.07, 5.42], [0.57, 5.12, 8.19], [6.11, 3.16, 10.07], [0.03, 8.51, 10.24], [7.47, 6.33, 8.37], [6.76, 8.96, 6.12], [9.06, 9.39, 2.73], [2.02, 1.3, 3.41]], "O": [[5.95, 1.21, 5.71], [8.02, 3.8, 9.68], [5.85, 6.91, 0.59], [4.86, 6.11, 2.89], [0.6, 8.12, 6.32], [1.7, 1.76, 10.04], [8.03, 6.75, 10.16], [8.08, 7.91, 1.82], [1.46, 5.48, 6.41], [6.15, 3.6, 1.19], [2.32, 0.21, 1.48], [3.02, 5.54, 4.53], [10.73, 3.97, 9.8], [3.9, 8.22, 1.79], [8.8, 0.94, 6.08], [1.86, 9.98, 9.04], [0.2, 0.37, 7.3], [9.88, 4.22, 7.0], [1.34, 2.88, 7.25], [5.82, 2.69, 7.81], [2.84, 8.44, 4.5], [3.6, 0.18, 4.09], [4.14, 8.41, 8.98], [3.56, 5.53, 0.92], [1.34, 4.61, 1.65], [10.42, 6.97, 0.52], [5.96, 1.2, 10.26], [9.43, 1.98, 8.5], [7.18, 4.82, 6.68], [9.24, 9.26, 6.5], [8.96, 0.58, 3.01], [4.05, 2.96, 10.2], [7.49, 5.09, 4.05], [4.66, 4.6, 6.31], [5.29, 1.31, 2.2], [9.43, 8.67, 8.71], [2.02, 8.37, 0.08], [7.07, 10.46, 7.81], [9.03, 6.68, 6.94], [10.1, 10.55, 10.0], [6.58, 7.98, 8.01], [2.32, 10.28, 6.26], [4.88, 9.47, 5.92], [6.97, 9.17, 10.62], [7.42, 9.76, 4.33], [10.78, 9.56, 1.38], [1.37, 7.17, 2.8], [6.41, 7.21, 5.4], [9.3, 4.49, 1.98], [4.39, 0.42, 8.05], [4.04, 10.22, 10.56], [4.96, 3.63, 3.58], [9.52, 3.18, 4.62], [10.52, 5.91, 4.25], [10.07, 8.7, 4.13], [0.64, 1.32, 5.01], [2.32, 4.87, 9.04], [3.04, 2.7, 1.75], [7.33, 2.49, 3.25], [3.57, 2.12, 6.57], [0.4, 1.87, 2.23], [1.19, 10.2, 3.63], [2.25, 3.21, 4.2], [0.27, 7.06, 8.54], [9.51, 2.11, 0.39], [5.83, 5.03, 8.79]], "Si": [[5.83, 4.26, 7.36], [3.01, 9.15, 9.83], [3.48, 9.79, 5.18], [5.89, 2.77, 2.55], [5.01, 1.47, 6.98], [9.41, 2.99, 9.8], [10.05, 7.93, 7.33], [4.51, 6.78, 1.45], [7.26, 7.69, 0.45]], "Zr": [[2.16, 0.88, 7.84], [9.0, 5.09, 5.3], [2.21, 3.81, 10.65], [5.7, 9.78, 9.22], [5.72, 5.58, 4.6], [9.08, 10.69, 8.16]]}}, "density": {"method": "The volume that VASP's r²SCAN+rVV10 gave after the learned potential's quench.", "known_error": "It was 4% from the measured density (root mean square) in 45 oxide glasses and dense films.", "g_per_cm3": 6.69}, "thermal_conductivity": {"method": "Calculated by the harmonic theory of Allen and Feldman, in r²SCAN+rVV10 without spin, by our plane-wave PAW DFT code. That relaxed the cell's atoms again at its volume, to 0.003 eV/Å, and found its force constants by perturbation theory, at 500 eV and Γ. They were interpolated to 4×4×4 wavevectors, with the long-ranged forces of the Born charges. A mode's diffusivity sums its couplings to the others by the heat flux, and we gave that sum's delta function a Gaussian's standard deviation of 1.2 meV, which is four spacings of the lower half of the modes. The modes have Bose–Einstein statistics, and the structure is frozen at every temperature. Anharmonicity, the long free paths of sound waves, any electrons' heat and a film's interfaces are left out.", "known_error": "It usually reads low, and it failed its check on films. For about 55 bulk oxide glasses at room temperature, it gave a median 0.8 of the measured value, and 0.65 to 1.1 for eight in ten. About a quarter of those were measured as diffusivities, which we multiplied by our own heat capacities. For 19 oxide and nitride films the median was 0.8 too, but that range was 0.5 to 1.6, and it predicted the changes between one laboratory's films no better than assuming none. In–Zn and In–Ga–Zn oxides read 0.45 to 0.75, and no oxide of Hf or Zr could be checked. Other temperatures are nearly unchecked, and the cold values can be much lower still, as Si₃N₄'s was at 100 K.", "at_300_k_w_per_m_k": 0.721, "along_x_y_and_z_at_300_k_w_per_m_k": [0.699, 0.753, 0.71], "by_temperature_w_per_m_k": {"100 K": 0.363, "150 K": 0.495, "200 K": 0.594, "250 K": 0.667, "300 K": 0.721, "400 K": 0.791, "500 K": 0.833, "600 K": 0.858}}, "dielectric_response": {"method": "Perturbation theory in r²SCAN+rVV10 by our DFT code, on a shifted 2×2×2 mesh, with the ions' part from the harmonic modes at Γ. One soft mode can dominate that part in a cell.", "known_error": "These weren't themselves checked against measurements. In 356 oxide cells both constants were a median 2% above those of a method in VASP, whose static constant erred by about 25% against measured oxides. That one was 1.6 to 1.8 times too high for five of nine films with much La or Zr, and only 0.4 to 0.6 of the four highest measured constants, those of Nb₂O₅, SrTa₂O₆, LaLuO₃ and a bismuth borate.", "electronic_dielectric_constant": 3.76, "static_dielectric_constant": 15.1, "mean_born_charges_e": {"Hf": 4.76, "O": -2.24, "Si": 3.57, "Zr": 5.03}}, "notes_on_the_results": {"remarks": ["1 of the 6 melts showed Bragg peaks at first, and ended amorphous only when cooled again, faster."]}, "run_times": ["r²SCAN+rVV10 relaxation, perturbation theory with a field and Allen–Feldman sums in our DFT code (99 atoms): 690 s on 16 vCPUs (AMD EPYC)."]}